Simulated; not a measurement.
{"formula": "NaS2", "space_group": "I-42d", "property": "point defect", "of": {"defect": "F on S's site", "site": ["S", "16e", 0.0325, 0.2531, 0.2968]}, "method": {"name": "DD-RSH-CAM supercell at one k-point, with the atoms held where r²SCAN left them after a search in PBEsol, and corrected for its size", "program": "VASP 6.6.1, with our DFT code for the band gap and the permittivities, and pydefect 0.10.1 for the correction", "known_error": "Seventeen donors' levels were 0.19 eV from measured ones on average, but the six deeper than 0.1 eV were 0.4 off and the worst 1.7."}, "notes": ["VASP then ran DD-RSH-CAM on four of the defect's structures and on the perfect cell, with the atoms held. Those are the states that were stable in r²SCAN or might become so, and the hybrid hasn't tested any other charge. The valence-band top is the perfect cell's highest level, moved by r²SCAN's step from its k-point to the true top, and the gap of 4.1 eV is DD-RSH-CAM's by our DFT code. DD-RSH-CAM's share of exact exchange falls from 100% at short range to 24% at long range, which is the inverse of the crystal's electronic permittivity, and is half way between at 0.4 Å.", "Only the nearest neighbours are listed, so longer bonds may be left out.", "The remaining notes are on the crystal's structure and ground state.", "The gap in r²SCAN is typically 20 to 30% too narrow, by our tests."], "caution": "Some of these results are doubtful; see the notes after them.", "structure": {"cell": {"a": 9.622, "c": 11.714}, "sites": [["Na", "8c", 0, 0, 0.1747], ["Na", "8d", 0.2708, 0.25, 0.125], ["S", "16e", 0.0325, 0.2531, 0.2968], ["S", "16e", 0.1171, 0.6468, 0.6483]], "relaxed_in": "r²SCAN", "starting_structure": "a measured one from the Crystallography Open Database"}, "values": {"host_band_gap_eV": 4.1, "stable_charges": [1, 0, -1], "further_charges_may_be_stable": true, "transition_levels": [{"charges": "+1/0", "above_valence_band_eV": 0.45, "below_conduction_band_eV": 3.65}, {"charges": "0/-1", "above_valence_band_eV": 1.91, "below_conduction_band_eV": 2.18}]}, "ground_state": {"method": "r²SCAN", "program": "our DFT code", "energy_above_hull_meV_per_atom": 0, "magnetic_order": "none"}, "notes_on_the_results": {"notes": ["Charges from +1 to −1 were calculated, in a supercell of 48 atoms whose images lie 9.6 Å apart. There, at one mean-value k-point, away from Γ, VASP relaxed 14 defect structures with PBEsol, and then, with r²SCAN, the best at each charge that the defect held. A relaxation stops, often at its first step in the second functional, once it is predicted to gain under 4 meV more in the first or 8 meV in the second, and that gain is counted. One that runs out of steps may have up to 50 meV left. The size correction (after Kumagai and Oba) uses a static permittivity of 8.0 to 8.7 by axis. Of two sites it is on the one that is lowest at a charge of +1, by 0.39 eV in PBEsol. Its other charges were started only there, and on another site its levels may differ.", "As the Fermi level rises through the gap, the defect's charge goes from +1 to 0, then −1. (+1/0) lies 0.45 eV above the valence-band top and 3.65 eV below the conduction-band bottom. (0/−1) lies 1.91 eV above the valence-band top and 2.18 eV below the conduction-band bottom.", "Counting from the valence-band top, the study from r²SCAN's energies, in HSE06's gap of 3.1 eV, has (0/−1) at 1.65 eV. That puts (0/−1) 1.44 eV below HSE06's conduction-band bottom. That study's energy at a charge of 0 isn't plain r²SCAN's, whose self-interaction tends to spread a carrier. The trapped hole's energy is taken from its orbital, as calculated in the same structure without that carrier.", "At a charge of +1, it has 1 S at 1.96 Å and 2 Na at 2.26 to 2.30 Å, where S had 1 S at 2.08 Å, and lies 0.8 Å off the site. At a charge of 0, with one unpaired electron and 80% of the atoms' spin on two S, it has 4 Na at 2.23 to 2.34 Å, where S had 1 S at 2.08 Å (of which 1 S is now 3.23 Å away), and lies 0.8 Å off the site, and 2 Na atoms have moved 0.8 Å towards the defect's site. At a charge of −1, it has 4 Na at 2.23 to 2.31 Å, where S had 1 S at 2.08 Å (of which 1 S is now 3.42 Å away), and lies 0.9 Å off the site, and 2 Na atoms have moved 0.8 to 1.0 Å towards the defect's site.", "At a charge of +1, DD-RSH-CAM leaves a force of 0.9 eV/Å, net of any in the perfect cell, on an atom, so that state might gain up to some tenths of an eV by relaxing. With self-interaction taken out, the study in r²SCAN traps a hole 1.65 eV from the valence-band top, at a charge of 0. Methods can differ by half an eV or more on such a carrier, even on one structure.", "No starting structure put a second hole into the first one's distortion, so a state with two may lie lower than any here, which would deepen its level or add one.", "In the study in r²SCAN, the last hole at a charge of +1 is bound hardly more deeply, if at all, than one that traps itself in the perfect crystal, which gains 0.40 eV with its self-interaction avoided. So it may belong or pass to the host, and that charge may not be stable."]}, "run_times": {"this_property": ["Our DFT code, r²SCAN DFPT permittivity and Born charges with their ground state (24 atoms, 3×3×3 k-mesh, further k-points of its own for the field's response): 29 s on 4 vCPUs (Intel Xeon 6975P-C).", "Our DFT code, RPA@r²SCAN dielectric matrix at one q-point with its ground state (24 atoms, 1 k-point, 2,262 empty bands, 100 eV screening cutoff): 67 s on 16 vCPUs (Intel Xeon).", "Our DFT code, DD-RSH-CAM single point (24 atoms, 16 k-points): 48 s on 16 vCPUs (AMD EPYC).", "Our DFT code, DD-RSH-CAM's screened stand-in single point with band energies (24 atoms, 16 k-points, bands at 5 k-points): 3.6 min on 16 vCPUs (Intel Xeon).", "Our DFT code, r²SCAN single point (24 atoms, 16 k-points): 11 s on 4 vCPUs (Intel Xeon).", "Our DFT code, HSE06 single point with band energies (24 atoms, 16 k-points, bands at 5 k-points): 3.3 min on 16 vCPUs (Intel Xeon).", "Our DFT code, r²SCAN single point with band energies (24 atoms, 45 k-points, bands at 4 k-points): 13 s on 4 vCPUs (Intel Xeon).", "Our DFT code, r²SCAN DFPT Γ-point phonons, permittivity and Born charges with their ground state (24 atoms, 3×3×3 k-mesh, further k-points of its own for the field's response): 56 s on 16 vCPUs (Intel Xeon).", "pydefect, finite-size charge corrections, 28 runs: 2 to 3 s each on 4 vCPUs (Intel Xeon), summing to 57 s.", "Its runs, timed or not, include those on the perfect crystal, and the semilocal search for the defect's structures."]}}